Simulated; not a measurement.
{"formula": "MgCo4B4", "space_group": "P4_2/nmc", "property": "magnetic ground state among collinear orders", "method": {"name": "r²SCAN", "program": "dft", "known_error": "On metals of V to Ni other than oxides and halides in our tests, it told rightly whether a magnet has a net moment or is an antiferromagnet in 82 of 96, made strong magnets' net moments 14% too large on average, and gave moments to 13 of 22 that have no magnetic order. Its competing phases and elements may have used any of our builds. Put on one zero, their energies agreed within 0.13 meV per atom in nine of ten, but about one magnetic run in fifty ended in another state."}, "notes": ["r²SCAN puts the magnetic metals Cr, Fe and Co too low in energy beside many of their compounds, so one that has been made can seem unstable, most of all where that element is among its competing phases."], "caution": "Some of these results are doubtful; see the notes after them.", "values": {"magnetic_order": "none", "kind_of_order_is_decided_in_this_method": true, "net_moment_μB_per_formula_unit": 0.0, "list_of_orders": [{"order": "parallel spins", "energy_meV_per_magnetic_atom": -0.5}, {"order": "no moments", "energy_meV_per_magnetic_atom": 0}]}, "structure": {"origin_choice": 2, "cell": {"a": 4.931, "c": 6.65}, "sites": [["Mg", "2a", 0.75, 0.25, 0.75], ["Co", "8g", 0.25, 0.5054, 0.6069], ["B", "8g", 0.25, 0.0714, 0.9044]], "relaxed_in": "r²SCAN", "starting_structure": "a calculated one from the Alexandria database"}, "ground_state": {"method": "r²SCAN", "program": "dft", "energy_above_hull_meV_per_atom": 48}, "notes_on_the_results": {"notes": ["By their coarse meshes of k-points, the list's energies can be several meV off.", "This is the lowest state found from seven collinear starts. The list's distances and energies, per Co, are from rougher runs with fewer k-points, on the structure relaxed from parallel spins. With the two compared states relaxed and with the full k-points, the lowest of them loses its moments."]}}